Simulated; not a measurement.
{"formula": "KAuS5", "space_group": "Ibam", "property": "point defect", "of": {"defect": "F on S's site", "site": ["S", "8j", 0.0669, 0.161, 0]}, "method": {"name": "r²SCAN supercell at one k-point, searched from several starting structures in PBEsol, corrected for its size, and set against HSE06's band edges", "program": "VASP 6.6.1, with our DFT code for the band edges and the permittivity, and pydefect 0.10.1 for the correction"}, "notes": ["The band edges are HSE06's, by our DFT code, 2.6 eV apart. Aligned by the mean electrostatic potential, HSE06's valence-band top lies 0.36 eV below r²SCAN's, and its conduction-band bottom 0.26 eV above r²SCAN's, whose gap is 2.00 eV with the supercell's settings. These values leave out spin–orbit coupling, which narrows the ground state's gap by 0.06 eV. Unless it is said below, a deep level stays put while those edges move, so its depth changes by that edge's shift.", "The remaining notes are on the crystal's structure and ground state.", "The gap in r²SCAN is typically 20 to 30% too narrow, by our tests."], "caution": "Some of these results are doubtful; see the notes after them.", "structure": {"cell": {"a": 8.463, "b": 10.869, "c": 15.601}, "sites": [["K", "4a", 0, 0, 0.25], ["K", "4d", 0.5, 0, 0], ["Au", "8g", 0, 0.3633, 0.25], ["S", "8j", 0.0669, 0.161, 0], ["S", "16k", 0.2006, 0.3608, 0.1493], ["S", "16k", 0.2086, 0.1795, 0.1072]], "relaxed_in": "r²SCAN", "starting_structure": "a measured one from the Crystallography Open Database"}, "values": {"stable_charges": null, "transition_levels": null, "formation_energy_with_fermi_level_at_valence_band_top_eV": null, "formation_energy_with_fermi_level_in_mid_gap_eV": null}, "ground_state": {"method": "r²SCAN", "program": "our DFT code", "energy_above_hull_meV_per_atom": 0, "magnetic_order": "none"}, "notes_on_the_results": {"notes": ["Charges from +1 to −3 were calculated, in a supercell of 56 atoms whose images lie 10.4 Å apart. There, at one mean-value k-point, away from Γ, VASP relaxed 26 defect structures with PBEsol, and then, with r²SCAN, the best at each charge that the defect held. A relaxation stops, often at its first step in the second functional, once it is predicted to gain under 4 meV more in the first or 8 meV in the second, and that gain is counted. One that runs out of steps may have up to 50 meV left. The size correction (after Kumagai and Oba) uses a static permittivity of 5.6 to 8.1 by axis. Of three sites it is on the one that is lowest at a charge of +1, by 0.34 and 0.83 eV in PBEsol. Its other charges were started only there, and on another site its levels may differ.", "The defect's levels aren't settled, since at a charge of −3 the whole cell rearranged. Started from the same rearrangement, the perfect supercell gains nothing that matters in PBEsol, so the rearrangement is the defect's own, and reaches too far for this cell.", "The study goes on without counting those runs of the defect, so none of the numbers below is settled. As the Fermi level rises through the gap, the defect's charge goes from +1 to 0, then −1, then −2, then −3. (+1/0) lies 0.82 eV above the valence-band top and 1.80 eV below the conduction-band bottom. (0/−1) lies 1.70 eV above the valence-band top and 0.91 eV below the conduction-band bottom. (−1/−2) lies 1.84 eV above the valence-band top and 0.78 eV below the conduction-band bottom. (−2/−3) lies 2.42 eV above the valence-band top and 0.20 eV below the conduction-band bottom. A missing state could only deepen the donor level.", "At a charge of +1, it has 1 S at 1.74 Å, where S had 2 S at 2.07 Å (of which 1 S is now 3.21 Å away), and lies 0.7 Å off the site, and one S atom has moved 0.9 Å away from the defect's site. At a charge of 0, with one unpaired electron and 64% of the atoms' spin on one S and one Au, it has 1 S at 1.74 Å, where S had 2 S at 2.07 Å (of which 1 S is now 3.23 Å away), and lies 0.8 Å off the site. At a charge of −1, it has 1 S at 1.81 Å, where S had 2 S at 2.07 Å (of which 1 S is now 3.34 Å away), and lies 1.2 Å off the site, and one K atom has moved 1.4 Å towards the defect's site. At a charge of −2, with one unpaired electron and 56% of the atoms' spin on one S and one Au, it has 3 K at 2.51 to 2.62 Å and 2 S at 2.80 to 2.91 Å, where S had 2 S at 2.07 Å (of which 2 S are now 4.02 to 4.31 Å away), and lies 2.3 Å off the site, and one K atom has moved 2.7 Å towards the defect's site. At a charge of −3, it has 3 K at 2.51 to 2.63 Å and 2 S at 2.80 to 2.95 Å, where S had 2 S at 2.07 Å (of which 2 S are now 4.02 to 4.30 Å away), and lies 2.2 Å off the site, and one K atom has moved 2.7 Å towards the defect's site.", "Formation energy, not settled: 2.09 eV with the Fermi level in mid-gap (1.27 eV at the valence-band top and 0.20 eV at the conduction-band bottom), under the conditions of growth that favour the defect most, with chemical potentials, counted from the elements at 0 K, of −3.25 eV for F and 0.00 eV for S, in equilibrium with elemental S, solid AuS from our own calculations and solid KF from the Materials Project.", "At a charge of −1 the defect can capture a hole from the valence-band top, which frees 1.70 eV. Its luminescence isn't settled, since its levels aren't, so these numbers are only for information. The atoms then move, by 8.6 amu^½ Å in mass-weighted distance, and give 0.54 eV to phonons, so the emission peaks at 1.16 eV. Of that relaxation, 0.07 eV is the correction for the cell's size, mostly for the ions' polarisation beyond it. The motion and its forces are only those within the cell. By the forces that set off that motion, the phonons' mean energy is 22 meV, and so the Huang–Rhys factor is 24. That makes the band 0.26 eV wide at half its height in the cold, and 0.41 eV at 300 K. The two states' parabolas cross 0.63 eV up, which is the classical barrier to capture without light. Any error in HSE06's gap passes into these energies.", "At a charge of −3 at least one starting structure didn't settle, or rearranged the whole cell, and is left out. That near the conduction-band bottom, and at so high a charge, (−2/−3) may not lie in the gap at all, given the error of the correction for the cell's size.", "These further numbers aren't settled. Another state at a charge of −3 isn't counted, since the whole cell rearranged. If it is counted, then by r²SCAN's own states, at +1, 0, −1, −2 and −3, (−2/−3) lies 0.48 eV below the conduction-band bottom.", "At a charge of −2 and −3 it has moved so far that it is really an interstitial beside a vacancy. Only the nearest neighbours are listed, so longer bonds may be left out."], "on_the_method": {"known_error": "Twenty donors' levels were 0.15 eV from measured ones on average, but the seven deeper than 0.1 eV were 0.4 off and the worst 1.4; formation energies were 0.5 eV off for Schottky and Frenkel pairs, nearly all in halides, and a like calculation of neutral oxygen vacancies was 0.8 eV off."}}, "run_times": {"this_property": ["Our DFT code, r²SCAN single point (28 atoms, 16 k-points): 8 s on 4 vCPUs (AMD EPYC).", "Our DFT code, HSE06 single point (28 atoms, 16 k-points): 84 s on 32 vCPUs (Intel Xeon).", "Our DFT code, r²SCAN single point with band energies (28 atoms, 36 k-points, bands at 4 k-points): 13 s on 16 vCPUs (Intel Xeon).", "Our DFT code, r²SCAN DFPT Γ-point phonons, permittivity and Born charges with their ground state (28 atoms, 24 k-points, further k-points of its own for the field's response): 2.3 min on 16 vCPUs (AMD EPYC).", "pydefect, finite-size charge corrections, 28 runs: 2 to 3 s each on 4 vCPUs, summing to 62 s.", "Its runs, timed or not, include those on the perfect crystal, and any on an element, but not those behind its hull of competing phases."]}}